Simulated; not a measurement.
{"formula": "Co3OF5", "space_group": "P2_1", "property": "effective masses", "method": {"name": "r²SCAN+U without spin–orbit coupling or phonons, as the bare bands' conductivity masses, averaged over each edge's carriers at 300 K", "program": "The DFT code and BoltzTraP2 26.3.1"}, "notes": ["A carrier's mass is the harmonic mean over directions.", "The distance to the next band is the least at one k-point, among the states within 0.1 eV of the edge.", "The moments are held in their order, which a real crystal may have lost at 300 K. Another order, even of nearly the same energy, can halve or double a heavy mass.", "Values are capped at 50 mₑ. A heavier mass is only rough, and the interpolation's noise can make it far too light.", "These masses can depend strongly on the U, and with the same U two codes differed by a quarter in one of our tests. Real carriers in such a crystal may hop as small polarons, which are left out.", "Coordinates of k are in the reciprocal axes of the conventional cell.", "The remaining notes are on the crystal's structure and ground state.", "In our tests on five chlorides and bromides, the gap in r²SCAN with a U was up to 1.5 eV too narrow. We have tested no fluoride, whose gap may be several eV too narrow.", "r²SCAN+U can choose the wrong magnetic order, or give one to a crystal that really has none."], "caution": "Some of these results are doubtful; see the notes after them.", "values": {"electron_mass_mₑ": 46, "electron_masses_by_direction_mₑ": {"normal to the bc plane": 28, "along b": 40, "along c": "over 50"}, "electron_density_of_states_mass_mₑ": 28, "effective_density_of_conduction_states_at_300_K_per_cm3": 3.7e+21, "conduction_bottom_at": "near k = (0.32, 0.16, 0.35)", "distance_to_the_next_conduction_band_of_its_spin_eV": 0.18, "hole_mass_mₑ": 31, "hole_masses_by_direction_mₑ": {"along b": 13, "at 12° from the normal to the bc plane": "over 50", "at 12° from c": "over 50"}, "hole_density_of_states_mass_mₑ": 21, "effective_density_of_valence_states_at_300_K_per_cm3": 2.4e+21, "valence_top_at": "zone-boundary point k = (0, 0, 0.5)", "distance_to_the_next_valence_band_of_its_spin_eV": 0.01}, "structure": {"cell": {"a": 5.625, "b": 4.624, "c": 7.813, "beta": 92.5}, "sites": [["Co", "2a", 0.0777, -0.0101, 0.331], ["Co", "2a", 0.253, 0.5, 0.9905], ["Co", "2a", 0.3989, 0.9467, 0.6733], ["O", "2a", 0.217, 0.6891, 0.7617], ["F", "2a", 0.046, 0.7853, 0.1023], ["F", "2a", 0.1273, 0.1796, 0.564], ["F", "2a", 0.2898, 0.2907, 0.2295], ["F", "2a", 0.392, 0.77, 0.4302], ["F", "2a", 0.4501, 0.1827, 0.8925]], "relaxed_in": "r²SCAN+U (U = 2.3 eV on Co)", "starting_structure": "a calculated one from the Materials Project"}, "ground_state": {"method": "r²SCAN+U", "program": "dft", "energy_above_hull_meV_per_atom": 51, "magnetic_order": "antiferromagnetic"}, "notes_on_the_results": {"notes": ["Electrons, whose edge lies at a point near k = (0.32, 0.16, 0.35): 28.5 mₑ normal to the bc plane, 39.9 along b and 220 along c, with a harmonic mean of 46.5. Their density-of-states mass, with all bands and valleys, is 28.0 mₑ. At the edge's own wavevector, the next band of its spin lies 0.26 eV higher. Among the states within 0.1 eV of the edge, that vertical distance falls to about 0.18 eV.", "Holes, whose edge lies at the zone-boundary point k = (0, 0, 0.5): 12.8 mₑ along b, 90 at 12° from the normal to the bc plane and 150 at 12° from c, with a harmonic mean of 31.3. Their density-of-states mass, with all bands and valleys, is 21.0 mₑ. At the edge's own wavevector, the next band of its spin lies 0.18 eV lower. Among the states within 0.1 eV of the edge, that vertical distance falls to about 0.01 eV.", "The gap of these bands, 1.58 eV, is well under HSE06's, 2.73, but HSE06 can overstate the gaps of such compounds, so either may be the nearer.", "The remaining notes are on the crystal's structure and ground state.", "Another structure of this formula, one from the Materials Project in space group Pmn2_1, lies 8 meV per atom below the crystal."], "on_the_method": {"known_error": "We have no test on magnets or on bands as narrow as its electrons' and holes', whose masses depend strongly on the functional and the U, and whose real carriers often hop as small polarons."}}, "run_times": {"this_property": ["r²SCAN+U single point with band energies, 5 runs (18 atoms, 196 k-points, spin-polarised): from 52 s (bands at 1 k-point) to 3.2 min (bands at 320 k-points) on 16 vCPUs, summing to 8.4 min.", "BoltzTraP2, band interpolation and Boltzmann transport (18 atoms, 12 bands, 355 irreducible k-points): 11 s on 4 vCPUs (Intel Xeon).", "Together these used 2.3 vCPU-hours."]}}